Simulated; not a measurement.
{"material": "amorphous SiO₂/largely crystalline HfO₂ with an oxide layer of 75% B and 25% Hg", "family": "dipole layers between amorphous silica and largely crystalline hafnia", "design": {"dopant": "Hg", "codopant": "B", "share": 75}, "added_cations_1e14_per_cm2": {"B": 5.44, "Hg": 1.81}, "method": "Learned potentials made this structure. NEP89 quenched the two films, and PET-MAD relaxed them, and then, with every mass set to 25 u, melted the middle of the stack at 5000 K, held it at 3200 K for 4.5 ps, cooled it to 1400 K in 9 ps and then to 100 K, and relaxed it. r²SCAN at 500 eV (PAW, Γ point, dipole correction) then relaxed it for up to 12 steps, towards 0.12 eV/Å. Atoms tagged 0 stayed where the potentials put them, and those tagged 2 moved as one body. The undoped stacks' and crystalline oxides' values were calculated beforehand in the DFT code, with the same PAW files. A threshold shift is the vacuum step of a blank, which is the same stack with a layer of HfO₂, less this stack's.", "check_against_measurements": "This method missed its check: for six elements, differences between mean shifts were 0.32 V off, where 0.25 was allowed and predicting no change gives 0.44. That supports a large change's direction, and not its size. The other quantities are unchecked. No measured shift was compared for B. No measured shift was compared for Hg.", "limits": "There is no silicon channel, gate metal or fixed charge, and the layer was put at the interface by hand. The potentials have no explicit long-range electrostatics. PET-MAD's energies favour large dipoles more than r²SCAN's do, so it probably exaggerates differences between layers. The slab's free faces can set its gap. The melt's height is fixed by an assumed volume for each oxide, which the added thickness mostly repeats.", "note": "This is one small glass. Its step scatters from glass to glass by 0.6 to 1.2 V, depending on the layer, so only the mean of many is a prediction. A state's shares are as the DFT code divides it among the atoms, and another division would give other shares.", "zero_of_the_shifts": "The blank only adds HfO₂ to HfO₂, which should shift nothing, yet its vacuum step lies 0.26 ± 0.05 V from that of the stack with no layer, for an unknown cause. So the zero of these shifts is unsure by about that much, and those from the blank were mostly more negative than the measured ones.", "threshold_shift_of_all_cells_V": {"mean": -0.563, "standard_error": 0.1, "cells": 96, "mean_from_the_stack_with_no_layer": -0.303}, "r2SCAN": {"vacuum_step_hafnia_less_silica_eV": 1.115, "slab_gap_eV": 1.806, "highest_filled_state_shares": {"O": 0.95, "Si": 0.0, "Hf": 0.05, "B": 0.0, "Hg": 0.0}, "lowest_empty_state_shares": {"O": 0.55, "Si": 0.43, "Hf": 0.0, "B": 0.0, "Hg": 0.02}, "threshold_shift_V": -2.759, "largest_force_left_eV_per_angstrom": 0.046, "dopants": {"B": {"effective_coordination_number": 2.92, "oxygen_bond_angstrom": 1.373, "share_of_its_oxygens_on_Si": 0.12, "share_of_its_oxygens_on_Hf": 0.75}, "Hg": {"effective_coordination_number": 2.0, "oxygen_bond_angstrom": 2.004, "share_of_its_oxygens_on_Si": 0.5, "share_of_its_oxygens_on_Hf": 0.5}}, "Si_O_Si_bridges": 44, "oxygens_on_one_Si": 7, "O_O_bonds": 0}, "structure_from_the_learned_potentials": {"cell_angstrom": [10.5, 10.5, 29.0], "elements": "O Si Si O O Si Si O O Si O O Si O O O O O Si O O O O O O O O O Si O O Si O O O Si Si O O O Si O O O Si O O Si O O Si Si Si O Si O O O O Si O O Si Si Si O Si Si O O O O O O Hf O Hf Hf O O O O Hf Hf O Hf O O O O O O Hf Hf O O Hf Hf O O Hf O O Hf Hf O O O O Hf Hf O O Hf O O Hf O O O O O Hf O O Hf O Hf O Hf O O O O Hf O O O Hf O O O O Hf O O O B B O O O B Hg B B O O O B Hg O O", "tags": "0111010000010110100011110101010100000000111101111010001110010101110110011122112221212211122212112211221222211112112111221212121112222212112211211111111111111111111", "positions_angstrom": [[0.079, 10.281, 7.781], [7.345, 1.086, 13.662], [7.216, 5.688, 11.096], [1.047, 3.616, 9.922], [1.404, 2.57, 7.577], [7.395, 3.532, 9.033], [5.028, 10.358, 7.146], [2.867, 2.865, 5.467], [10.083, 4.404, 7.801], [9.795, 4.608, 6.19], [2.537, 8.238, 8.55], [8.199, 2.696, 10.052], [1.362, 2.436, 5.956], [9.127, 8.937, 11.858], [4.378, 10.31, 11.25], [9.0, 10.304, 5.622], [7.95, 7.012, 10.569], [5.268, 10.115, 8.725], [1.043, 3.939, 8.377], [8.203, 4.44, 5.838], [8.707, 9.128, 9.229], [5.739, 6.004, 11.66], [10.303, 2.709, 11.928], [0.736, 9.024, 10.301], [4.459, 1.349, 6.842], [0.684, 10.296, 12.778], [0.972, 0.906, 5.566], [4.698, 7.899, 10.149], [0.024, 10.211, 6.144], [0.935, 5.012, 12.202], [4.045, 9.175, 6.612], [4.522, 10.21, 12.89], [6.815, 3.069, 7.621], [0.403, 8.743, 5.622], [2.076, 5.134, 7.982], [9.358, 0.05, 8.834], [3.682, 5.298, 8.204], [0.218, 3.483, 5.429], [10.279, 6.094, 5.74], [7.656, 1.917, 5.503], [4.398, 6.501, 10.895], [0.507, 8.953, 15.255], [8.069, 4.779, 12.084], [3.285, 0.46, 13.541], [0.621, 7.326, 6.363], [4.063, 5.378, 9.759], [4.619, 8.63, 13.306], [5.228, 9.433, 10.21], [6.724, 9.369, 10.835], [2.228, 7.192, 6.152], [0.26, 9.046, 11.902], [4.264, 2.882, 6.313], [7.805, 0.562, 6.367], [8.265, 0.832, 7.912], [9.145, 1.882, 11.191], [5.971, 0.306, 13.37], [6.944, 4.912, 9.602], [6.435, 10.212, 6.363], [4.238, 3.925, 7.571], [1.551, 6.432, 11.75], [4.31, 6.599, 7.451], [1.213, 6.537, 10.161], [3.308, 7.849, 7.161], [1.137, 3.55, 11.534], [1.118, 7.859, 9.227], [9.811, 0.85, 10.145], [7.058, 3.302, 6.05], [8.122, 8.612, 10.646], [3.16, 6.49, 11.921], [5.545, 3.432, 5.434], [0.199, 7.421, 7.947], [8.142, 1.269, 12.242], [0.399, 7.335, 19.51], [8.271, 0.307, 14.726], [4.143, 3.716, 22.045], [0.261, 3.719, 23.52], [9.23, 9.757, 16.191], [1.559, 0.349, 14.523], [5.559, 5.471, 21.562], [3.029, 5.466, 21.757], [2.703, 0.215, 23.568], [9.295, 0.233, 19.918], [6.807, 1.966, 23.146], [3.51, 10.45, 17.898], [8.28, 5.467, 21.758], [6.808, 8.965, 23.146], [0.856, 7.651, 12.537], [3.834, 5.427, 18.169], [0.3, 0.63, 16.44], [7.952, 7.215, 23.569], [5.512, 3.719, 23.518], [5.556, 1.969, 21.56], [4.337, 5.188, 16.031], [1.558, 8.964, 23.147], [1.451, 4.66, 18.799], [7.681, 8.172, 15.845], [1.558, 5.465, 23.148], [4.144, 7.217, 22.047], [2.905, 4.062, 14.041], [0.867, 4.545, 15.202], [1.558, 1.966, 23.146], [0.262, 0.219, 23.519], [4.248, 3.611, 19.924], [9.395, 3.716, 22.046], [9.394, 7.218, 22.046], [0.261, 7.221, 23.522], [0.307, 1.97, 21.562], [3.119, 3.687, 16.508], [2.523, 8.537, 18.085], [7.802, 6.676, 17.204], [5.562, 5.465, 19.274], [3.03, 8.965, 21.758], [1.378, 2.306, 14.566], [2.129, 8.099, 16.128], [7.953, 0.215, 23.568], [6.078, 5.633, 17.137], [0.157, 4.767, 17.056], [6.693, 3.762, 19.229], [2.702, 7.213, 23.57], [3.029, 1.968, 21.756], [1.319, 6.518, 17.12], [8.279, 8.967, 21.758], [5.786, 2.046, 19.496], [2.704, 3.716, 23.571], [6.828, 7.186, 19.064], [9.393, 0.217, 22.044], [9.423, 8.119, 17.689], [5.742, 8.937, 19.464], [1.87, 1.476, 18.046], [4.143, 0.217, 22.045], [5.511, 0.221, 23.518], [0.309, 5.471, 21.563], [8.28, 1.968, 21.756], [5.511, 7.22, 23.521], [2.237, 6.67, 18.991], [0.308, 8.97, 21.562], [5.134, 9.326, 17.664], [4.29, 0.017, 19.881], [6.808, 5.465, 23.147], [5.558, 8.97, 21.563], [4.24, 7.241, 19.901], [9.361, 5.913, 18.375], [7.954, 3.715, 23.57], [2.89, 3.318, 18.385], [6.876, 2.602, 14.093], [3.575, 6.897, 15.479], [5.606, 4.483, 14.646], [5.722, 3.356, 13.918], [9.974, 7.189, 18.552], [8.853, 5.337, 16.006], [6.915, 0.249, 19.506], [2.597, 2.98, 11.945], [8.314, 0.211, 19.058], [8.475, 5.002, 14.058], [0.675, 1.63, 17.302], [1.706, 3.62, 14.684], [4.508, 1.814, 17.982], [4.762, 2.99, 12.973], [0.031, 2.818, 17.366], [3.43, 3.327, 13.0], [6.069, 8.371, 14.647], [8.388, 0.152, 17.692], [2.857, 10.048, 15.986]]}, "structure_after_r2SCAN": {"cell_angstrom": [10.5, 10.5, 29.0], "elements": "O Si Si O O Si Si O O Si O O Si O O O O O Si O O O O O O O O O Si O O Si O O O Si Si O O O Si O O O Si O O Si O O Si Si Si O Si O O O O Si O O Si Si Si O Si Si O O O O O O Hf O Hf Hf O O O O Hf Hf O Hf O O O O O O Hf Hf O O Hf Hf O O Hf O O Hf Hf O O O O Hf Hf O O Hf O O Hf O O O O O Hf O O Hf O Hf O Hf O O O O Hf O O O Hf O O O O Hf O O O B B O O O B Hg B B O O O B Hg O O", "tags": "0111010000010110100011110101010100000000111101111010001110010101110110011122112221212211122212112211221222211112112111221212121112222212112211211111111111111111111", "positions_angstrom": [[0.079, 10.281, 7.781], [7.182, 1.14, 13.587], [7.152, 5.717, 11.046], [0.968, 3.623, 9.914], [1.404, 2.57, 7.577], [7.331, 3.529, 9.05], [5.028, 10.358, 7.146], [2.867, 2.865, 5.467], [10.083, 4.404, 7.801], [9.795, 4.608, 6.19], [2.537, 8.238, 8.55], [8.182, 2.711, 10.029], [1.362, 2.436, 5.956], [9.068, 8.872, 11.818], [4.283, 10.394, 11.182], [9.0, 10.304, 5.622], [7.866, 7.019, 10.446], [5.268, 10.115, 8.725], [1.043, 3.939, 8.377], [8.203, 4.44, 5.838], [8.654, 9.149, 9.205], [5.706, 6.063, 11.662], [10.203, 2.726, 11.923], [0.679, 9.029, 10.266], [4.459, 1.349, 6.842], [0.561, 10.343, 12.683], [0.972, 0.906, 5.566], [4.596, 7.938, 10.186], [0.024, 10.211, 6.144], [0.824, 5.042, 12.172], [4.045, 9.175, 6.612], [4.329, 10.333, 12.838], [6.815, 3.069, 7.621], [0.403, 8.743, 5.622], [2.076, 5.134, 7.982], [9.358, 0.05, 8.834], [3.682, 5.298, 8.204], [0.218, 3.483, 5.429], [10.279, 6.094, 5.74], [7.656, 1.917, 5.503], [4.345, 6.521, 10.916], [0.272, 8.985, 15.137], [8.036, 4.821, 12.007], [3.096, 0.615, 13.449], [0.621, 7.326, 6.363], [4.038, 5.404, 9.761], [4.362, 8.758, 13.264], [5.162, 9.461, 10.224], [6.657, 9.36, 10.845], [2.228, 7.192, 6.152], [0.192, 9.045, 11.869], [4.264, 2.882, 6.313], [7.805, 0.562, 6.367], [8.265, 0.832, 7.912], [9.075, 1.875, 11.182], [5.786, 0.403, 13.301], [6.84, 4.9, 9.59], [6.435, 10.212, 6.363], [4.238, 3.925, 7.571], [1.512, 6.434, 11.756], [4.31, 6.599, 7.451], [1.227, 6.55, 10.157], [3.308, 7.849, 7.161], [1.027, 3.571, 11.529], [1.115, 7.862, 9.226], [9.782, 0.855, 10.145], [7.058, 3.302, 6.05], [8.052, 8.608, 10.605], [3.118, 6.443, 11.948], [5.545, 3.432, 5.434], [0.199, 7.421, 7.947], [8.015, 1.259, 12.169], [0.202, 7.375, 19.382], [8.078, 0.336, 14.637], [3.765, 3.711, 21.941], [-0.117, 3.714, 23.415], [8.998, 9.773, 16.123], [1.368, 0.412, 14.468], [5.181, 5.466, 21.458], [2.651, 5.46, 21.653], [2.325, 0.209, 23.464], [8.976, 0.235, 19.806], [6.429, 1.96, 23.041], [3.251, 10.464, 17.805], [7.902, 5.461, 21.653], [6.43, 8.959, 23.042], [0.84, 7.682, 12.513], [3.588, 5.428, 18.042], [0.054, 0.672, 16.315], [7.574, 7.209, 23.465], [5.134, 3.714, 23.413], [5.178, 1.964, 21.456], [4.128, 5.215, 15.929], [1.18, 8.958, 23.043], [1.206, 4.687, 18.652], [7.409, 8.214, 15.786], [1.18, 5.46, 23.044], [3.766, 7.211, 21.942], [2.775, 4.116, 13.998], [0.692, 4.6, 15.129], [1.18, 1.96, 23.041], [-0.116, 0.213, 23.415], [3.956, 3.63, 19.814], [9.017, 3.711, 21.941], [9.016, 7.212, 21.942], [-0.117, 7.215, 23.417], [-0.071, 1.964, 21.458], [2.929, 3.682, 16.387], [2.279, 8.554, 17.934], [7.529, 6.727, 17.151], [5.275, 5.48, 19.207], [2.652, 8.96, 21.653], [1.223, 2.368, 14.507], [1.892, 8.11, 16.0], [7.575, 0.209, 23.464], [5.841, 5.659, 17.05], [-0.098, 4.817, 16.968], [6.418, 3.789, 19.149], [2.324, 7.207, 23.466], [2.651, 1.962, 21.652], [1.068, 6.552, 16.978], [7.901, 8.961, 21.653], [5.513, 2.083, 19.429], [2.326, 3.71, 23.467], [6.538, 7.215, 18.996], [9.015, 0.211, 21.94], [9.19, 8.184, 17.606], [5.448, 8.964, 19.386], [1.605, 1.511, 17.916], [3.765, 0.211, 21.94], [5.133, 0.215, 23.414], [-0.069, 5.465, 21.459], [7.902, 1.962, 21.651], [5.133, 7.214, 23.417], [2.006, 6.694, 18.864], [-0.07, 8.964, 21.457], [4.873, 9.346, 17.559], [3.941, -0.026, 19.764], [6.43, 5.46, 23.043], [5.18, 8.964, 21.458], [3.922, 7.24, 19.784], [9.113, 5.98, 18.288], [7.576, 3.71, 23.466], [2.644, 3.326, 18.264], [6.771, 2.682, 13.975], [3.379, 6.93, 15.375], [5.487, 4.555, 14.574], [5.612, 3.44, 13.839], [9.747, 7.25, 18.459], [8.627, 5.431, 15.922], [6.605, 0.271, 19.38], [2.49, 3.015, 11.912], [8.006, 0.238, 18.94], [8.344, 5.076, 13.988], [0.416, 1.679, 17.18], [1.563, 3.676, 14.66], [4.245, 1.819, 17.912], [4.645, 3.069, 12.905], [-0.235, 2.86, 17.23], [3.31, 3.377, 12.968], [5.768, 8.445, 14.65], [8.103, 0.2, 17.57], [2.634, 10.062, 15.849]]}, "run_times": ["melt and quench of 2 cells with the learned potential PET-MAD, 64 runs (163 atoms): 2,008 to 6,392 s each on 4 vCPUs (AMD EPYC, Intel Xeon).", "r²SCAN relaxation, 120 runs (163 atoms): 135 to 1,587 s each on 16 vCPUs (AMD EPYC, Intel Xeon).", "HSE06 single point, 3 runs (163 atoms): 745 to 1,022 s each on 16 vCPUs (Intel Xeon)."]}